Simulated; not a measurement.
{"title": "Later ligand exchange, on amorphous SiO₂ with 4.1 OH per nm²: first InEt₃ binds at O–H and loses Et as C₂H₆; and in this step the grafted group loses Et as C₂H₆ to another O–H", "sort": "later ligand exchange", "process": "Steps of this sort occur in a precursor's half-cycle of atomic layer deposition. These molecules and this surface are one of many combinations that were calculated for comparison, and need not be a working process.", "equation": "O–H* + O–InEt₂* → (O)₂InEt* + C₂H₆", "notation": "A star marks what is bound to the surface. The atoms before a grafted atom count the surface's hydrogens that its ligands have taken, and it may be bonded to more. Et is ethyl.", "surface": "amorphous SiO₂ with 4.1 OH per nm², carrying the product of O–H* + InEt₃ → O–InEt₂* + C₂H₆. Its In atom is bonded to one O and one OH of the face's own", "molecules": ["InEt₃, triethylindium", "C₂H₆, ethane"], "series": [{"series": "on several surfaces: first InEt₃ binds at X–H and loses Et as C₂H₆; and in this step the grafted group loses Et as C₂H₆ to another X–H", "what_changes": "the surface", "here": "amorphous SiO₂ with 4.1 OH per nm²"}, {"series": "on amorphous SiO₂ with 4.1 OH per nm²: first MEt₃ binds at O–H and loses Et as C₂H₆; and in this step the grafted group loses Et as C₂H₆ to another O–H", "what_changes": "the central atom M", "here": "In"}, {"series": "on amorphous SiO₂ with 4.1 OH per nm²: first InL₃ binds at O–H and loses L as HL; and in this step the grafted group loses L as HL to another O–H", "what_changes": "the ligand L", "here": "Et"}], "method": {"slab": "The slab was cut from a glass that the learned potential PET-MAD-S 1.6 quenched from the melt, and that r²SCAN+rVV10 relaxed to zero stress. Its lower part is held, and the cut bonds there are capped with H or OH. That potential chose which silanols to condense, and annealed the top, and r²SCAN+rVV10 then chose among several forms. This is one patch of 1.5 nm² of one glass, whose sites differ from each other and from other patches'. It has strained small rings, and hollows about 5 Å deep. The first exchange was kept to silanols with another Si's within 3.2 Å, so that a second is in reach. For this record DFT relaxed all but the 34 held atoms of the slab's 115 (InSi₂₉C₄H₂₁O₆₀), in a periodic cell of 12.05 by 12.04 Å at 91° (1.45 nm²) that is 27.5 Å high. Any DFT that went into making the slab beforehand, as for its lattice constants, was done in our DFT code, another plane-wave PAW code.", "dft": "Plane-wave PAW DFT in VASP 6.6.1, with a cutoff of 500 eV, the Γ point alone, Gaussian smearing of 0.01 eV and a dipole correction. Each gas is one molecule in a box, at the same cutoff. The PAW datasets are VASP's C_GW_new, H_GW, In_d, O_GW_new and Si, whose projectors are applied in real space on slabs. Structures were converged on r²SCAN+rVV10's own forces, to 0.03 eV/Å unless a doubt says otherwise, by our optimiser, in which a learned potential only chooses the next point. Each energy is then a single point from a fresh start, with its total moment held at a whole number. Where a closed shell on a slab had orbitals that polarise easily, or a narrow gap, a start with opposed moments was tried too, and a triplet if that won, if the gap was narrow or, in r²SCAN+rVV10, if one atom had filled and empty levels close together. A molecule with a small gap was tried at other total moments. Other methods began from r²SCAN+rVV10's moments, and on a slab kept an open shell's total. The lowest state is given, and that search can miss a lower one. The values in HSE06-D3(BJ), rev-vdW-DF2 and RPBE are such single points on r²SCAN+rVV10's structures, and not those methods' own minima or saddles. RPBE has no dispersion term, so can put a state that dispersion binds, as it does a large adsorbed molecule, far too high. Short launches in RPBE start each run, seed its spins, and print the charges of r²SCAN+rVV10's orbitals, which they then hold still. Their energies and forces, of which VASP can warn, aren't used.", "search": "Paths were searched with the potential PET-MAD (PET-MAD-S 1.6, learned from r²SCAN without spin), with D3(BJ) added. From 10 choices of reacting atoms it relaxed 224 poses with the bonds half made, tried to climb from 32 of them to saddles, and drove the bonds from 20 other starts, and found 52 paths, repeats included. The choices were of these sorts: at an OH bonded to one In and one Si, with that group's own hydrogen; at an OH bonded to one Si, with that group's own hydrogen; at an OH bonded to one In and one Si, with the proton of a neighbour, an OH bonded to one Si. A second learned potential made 192 further searches for saddles. The path that is given began as the second potential's proposal. 7 of the lowest paths were then tried in DFT. The record gives one that runs downhill from the gas if there is one, and otherwise the lowest, preferring those without side reactions. Each saddle has a negative curvature in DFT, and was followed down on both sides. A lower path, or another reaction altogether, may exist.", "clusters": "A value “on a cluster” is the slab's in HSE06-D3(BJ), plus the named method's less HSE06-D3(BJ)'s on C3H15InO3Si2, which is cut from each structure around the reacting atoms, with H on its 6 cut bonds. A gas is its own cluster. Those runs are PySCF's, all-electron and scalar-relativistic (X2C), with density fitting and no counterpoise correction. The functionals are in x2c-TZVPPall with added diffuse functions, and the VV10 and rVV10 terms are evaluated on densities that were converged without them. CCSD(T) is on restricted Hartree–Fock orbitals in x2c-TZVPPall, with a frozen core, and without the empty natural orbitals that MP2 and HSE06 hardly fill. MP2 adds those orbitals and the step to x2c-QZVPPall with diffuse functions, without extrapolating. Whatever the cluster leaves out, such as most of a molecule's binding by dispersion, stays the hybrid's. As a test of the cut, the change from r²SCAN+rVV10 to HSE06-D3(BJ) in the barrier differs by 0.01 eV between cluster and slab, or 1% of that value. In six other cases, ωB97M-V's values on a cluster lay a mean 0.07 eV (6%) from its values on the whole slab in our DFT code, mostly binding more, and 0.19 eV (25%) for one adsorption.", "zero_point_terms": "They are harmonic, from the vibrations of 17 atoms at and around the reacting bonds, with all the others held. Each is for r²SCAN+rVV10's own states, and needn't suit a method whose value is between others. DFT's are from central differences of 0.03 Å, which soften the turning of an X–H, so that a free H₂'s or HF's reads up to about 200i cm⁻¹. "}, "known_errors": ["This sort of step missed our check against measurements. Against 4 measured apparent activation energies, of silanes with silica's OH and of water with Al–CH₃, with zero-point terms added, r²SCAN+rVV10 was off by 0.27 eV on average (31% of their mean size), and too low in 2. On the same structures the error was 0.26 eV (30%) in HSE06-D3(BJ), 0.28 eV (33%) in rev-vdW-DF2, 0.48 eV (56%) in RPBE. Of 5 differences over 0.3 eV between those cases, r²SCAN+rVV10 had the right sign in 3, and was off by 0.45 eV (55%) on average. One reference was measured in supercritical CO₂, and one is our slope through two measured rates. No barrier of a metal precursor, or on a nitride, was checked. As a rough test of energies, one molecule's ligand exchanges in r²SCAN+rVV10 released this share of a whole cycle's measured heat, which includes the film's condensation: 72% for Al₂O₃. These checks, and any counts of repeated searches, are from calculations in our DFT code, another code. On our DFT code's structures for 81 cases, VASP's barriers and energies differed from that code's by a mean 0.016 eV in r²SCAN+rVV10 (1.4% of their mean size), by 0.009 eV or less in HSE06-D3(BJ) and RPBE (under 1%), and by 0.031 eV in rev-vdW-DF2 (3%). In the 38 quickest of 64 cases that were repeated whole, r²SCAN+rVV10's values differed by a median 0.013 eV (1%). But three of those searches ended with another path or site, and had values up to fourfold, or 1.5 eV, apart.", "In 97 random steps of this kind, searched with one potential, a second search with twice the tries found a path more than 0.1 eV lower, or one with no barrier, in 16, where barriers averaged 0.9 eV. Three slower ones hadn't ended, and neither search can find a mechanism that wasn't among its routes.", "In our DFT code, a finer k-mesh moved barriers and reaction energies by under 0.01 eV on average (under 1%), and by 0.17 eV at most.", "Energies are electronic ones, extrapolated to no smearing, with no zero-point, thermal or entropy terms and no spin–orbit coupling. They hold for this slab and coverage, and the slab's size wasn't varied for this case."], "reacting_bonds": {"site_and_mechanism": "at an OH bonded to one Si, with that group's own hydrogen", "bonds_to_form": ["H98–C103", "In101–O97"], "bonds_to_break": ["O97–H98", "In101–C103"]}, "outcome": "Two saddles were found on the path.", "values": [{"quantity": "barrier", "definition": "The energy of saddle 2 less that of the surface before the step. It's the path's largest rise from a minimum to a later saddle.", "eV": {"r²SCAN+rVV10": 1.27, "CCSD(T) on a cluster": 1.41, "HSE06-D3(BJ)": 1.35, "rev-vdW-DF2": 1.31, "RPBE": 1.25, "ωB97M-V on a cluster": 1.41}, "agreement": "The slab's 3 methods with dispersion span 0.08 eV, or 6% of r²SCAN+rVV10's value.", "zero_point_term_to_add_eV": {"r²SCAN+rVV10": -0.13}}, {"quantity": "reverse barrier", "definition": "The energy of saddle 2 less that of the path's end. It's the largest such rise on the way back from the path's end.", "eV": {"r²SCAN+rVV10": 1.5, "CCSD(T) on a cluster": 1.66, "HSE06-D3(BJ)": 1.5, "rev-vdW-DF2": 1.43, "RPBE": 1.53, "ωB97M-V on a cluster": 1.63}, "agreement": "The slab's 3 methods with dispersion span 0.07 eV, or 5% of r²SCAN+rVV10's value.", "zero_point_term_to_add_eV": {"r²SCAN+rVV10": -0.14}}, {"quantity": "reaction energy", "definition": "The energy of the products apart less that of the surface before the step. It's negative where the step releases energy. The surface after was relaxed from this path's end, and may not be in its lowest form.", "eV": {"r²SCAN+rVV10": 0.09, "CCSD(T) on a cluster": 0.02, "HSE06-D3(BJ)": 0.12, "rev-vdW-DF2": 0.11, "RPBE": -0.38, "ωB97M-V on a cluster": 0.06}, "agreement": "The slab's 3 methods with dispersion agree on the sign, and span 0.03 eV. RPBE, without dispersion, has the opposite sign to r²SCAN+rVV10.", "zero_point_term_to_add_eV": {"r²SCAN+rVV10": -0.02}}, {"quantity": "reaction energy to the lowest product found", "definition": "The same equation's energy, to the lowest product of a separate search over sites and conformers, which a learned potential proposed and DFT relaxed. No path to that product was calculated. This case's series take this value. Its route or site, before it relaxed: at an OH bonded to one Si, with that group's own hydrogen. In it O99 is bonded to Si79 and In101; In101 is bonded to O99, O96 and C103.", "eV": {"r²SCAN+rVV10": -0.01, "HSE06-D3(BJ)": 0.08, "rev-vdW-DF2": 0.05, "RPBE": -0.5}, "agreement": "The slab's 3 methods with dispersion lie on both sides of zero, and span 0.09 eV."}, {"quantity": "reaction energy before anything leaves", "definition": "The energy of the path's end less that of the surface before the step.", "eV": {"r²SCAN+rVV10": -0.23, "CCSD(T) on a cluster": -0.25, "HSE06-D3(BJ)": -0.15, "rev-vdW-DF2": -0.12, "RPBE": -0.28, "ωB97M-V on a cluster": -0.22}, "agreement": "The slab's 3 methods with dispersion agree on the sign, and span 0.11 eV, or 48% of r²SCAN+rVV10's value. RPBE, without dispersion, has the same sign as r²SCAN+rVV10.", "zero_point_term_to_add_eV": {"r²SCAN+rVV10": 0.01}}, {"quantity": "desorption energy of what leaves", "definition": "The energy of the products apart less that of the path's end. It includes the surface's relaxation afterwards, and no barrier to it was searched for.", "eV": {"r²SCAN+rVV10": 0.32, "CCSD(T) on a cluster": 0.27, "HSE06-D3(BJ)": 0.27, "rev-vdW-DF2": 0.23, "RPBE": -0.1, "ωB97M-V on a cluster": 0.29}, "agreement": "The slab's 3 methods with dispersion agree on the sign, and span 0.09 eV, or 28% of r²SCAN+rVV10's value. RPBE, without dispersion, has the opposite sign to r²SCAN+rVV10.", "zero_point_term_to_add_eV": {"r²SCAN+rVV10": -0.03}}], "rate_constants": {"about": "log₁₀ of rates in s⁻¹ over one saddle at one site, by harmonic transition-state theory. Each takes its method's energies, and r²SCAN+rVV10's quantum vibrations of the atoms that the zero-point terms cover, with those under 50 cm⁻¹ raised to that. The spread is that of the methods with dispersion. It isn't the whole error, since tunnelling, other paths, anharmonic motion and the other atoms' entropy are left out. None is given where a barrier is too low for the theory, or from a molecule that the method binds by under 3kT. They haven't been checked against measurements, and aren't rates of growth or etching.", "tables": [{"of": "From the surface before the step over saddle 2.", "rates": [{"celsius": 100, "log10_per_second": {"r²SCAN+rVV10": -2.6, "CCSD(T) on a cluster": -4.5, "HSE06-D3(BJ)": -3.7, "rev-vdW-DF2": -3.1, "RPBE": -2.3, "ωB97M-V on a cluster": -4.4}, "spread_in_decades": 1.9}, {"celsius": 200, "log10_per_second": {"r²SCAN+rVV10": 0.8, "CCSD(T) on a cluster": -0.7, "HSE06-D3(BJ)": -0.1, "rev-vdW-DF2": 0.3, "RPBE": 1.0, "ωB97M-V on a cluster": -0.7}, "spread_in_decades": 1.5}, {"celsius": 300, "log10_per_second": {"r²SCAN+rVV10": 2.9, "CCSD(T) on a cluster": 1.7, "HSE06-D3(BJ)": 2.2, "rev-vdW-DF2": 2.6, "RPBE": 3.1, "ωB97M-V on a cluster": 1.8}, "spread_in_decades": 1.2}, {"celsius": 400, "log10_per_second": {"r²SCAN+rVV10": 4.5, "CCSD(T) on a cluster": 3.4, "HSE06-D3(BJ)": 3.9, "rev-vdW-DF2": 4.2, "RPBE": 4.6, "ωB97M-V on a cluster": 3.5}, "spread_in_decades": 1.1}]}, {"of": "Backwards from the path's end over saddle 2. The molecule can desorb instead, so this doesn't rank gases by how readily they react.", "rates": [{"celsius": 100, "log10_per_second": {"r²SCAN+rVV10": -6.2, "CCSD(T) on a cluster": -8.5, "HSE06-D3(BJ)": -6.3, "rev-vdW-DF2": -5.4, "RPBE": null, "ωB97M-V on a cluster": -8.0}, "spread_in_decades": 3.1}, {"celsius": 200, "log10_per_second": {"r²SCAN+rVV10": -2.3, "CCSD(T) on a cluster": -4.1, "HSE06-D3(BJ)": -2.4, "rev-vdW-DF2": -1.6, "RPBE": null, "ωB97M-V on a cluster": -3.7}, "spread_in_decades": 2.5}, {"celsius": 300, "log10_per_second": {"r²SCAN+rVV10": 0.2, "CCSD(T) on a cluster": -1.2, "HSE06-D3(BJ)": 0.2, "rev-vdW-DF2": 0.8, "RPBE": null, "ωB97M-V on a cluster": -0.9}, "spread_in_decades": 2.0}, {"celsius": 400, "log10_per_second": {"r²SCAN+rVV10": 2.0, "CCSD(T) on a cluster": 0.8, "HSE06-D3(BJ)": 2.0, "rev-vdW-DF2": 2.5, "RPBE": null, "ωB97M-V on a cluster": 1.0}, "spread_in_decades": 1.7}]}]}, "notes": ["HSE06-D3(BJ)'s exact exchange is on VASP's coarser grid (PRECFOCK = Fast). "], "states": {"about": "All of these are r²SCAN+rVV10's, unless a key names another method. An atom's number is its place in the cell, and a bonded neighbour is any atom within about 1.3 times the sum of the covalent radii, which at a saddle can be a mere contact. Energies count from the surface before the step, with any arriving gas far away. An imaginary wavenumber is from DFT's curvature along a direction that the optimiser's model gave, so its size is roughly a lower limit. Stiff vibrations are the harmonic ones above 1300 cm⁻¹, of the atoms around the reacting bonds alone. A slab's gap and edges are those of the whole thin slab at its k-points, surface states and underside included, so they aren't the material's own. Where a molecule has no bound empty level, its LUMO is a state of its box. The dipole is the whole cell's, and is positive where its positive end is on top. Bader's charges are from VASP's smooth valence density, in basins that critic2 found, and in tests lay up to 0.23 e from those of our DFT code (about 6% of Si's, and 10% of H's). ", "in_order": [{"state": "the surface before the step", "is": "a minimum", "energy_eV": 0.0, "lengths_Å": {"H98–C103": 4.33, "In101–O97": 3.56, "O97–H98": 1.0, "In101–C103": 2.15}, "bonded_neighbours_Å": {"O97": "H98 1.00, Si74 1.59", "H98": "O97 1.00", "In101": "C110 2.15, C103 2.15, O96 2.24, O94 2.40", "C103": "H108 1.09, H107 1.09, C102 1.53, In101 2.15"}, "bader_charges_e": {"O97": -1.56, "H98": 0.74, "In101": 1.31, "C103": -0.27}, "gap_eV": {"r²SCAN+rVV10": 4.64, "HSE06-D3(BJ)": 5.36}, "band_edges_from_the_vacuum_eV": {"r²SCAN+rVV10": {"highest_filled": -6.17, "lowest_empty": -1.53}, "HSE06-D3(BJ)": {"highest_filled": -6.7, "lowest_empty": -1.34}}, "dipole_e_Å": -0.16}, {"state": "the path's start", "is": "a minimum", "energy_eV": 0.0, "lengths_Å": {"H98–C103": 4.27, "In101–O97": 3.56, "O97–H98": 1.0, "In101–C103": 2.15}}, {"state": "saddle 1", "is": "a saddle", "energy_eV": 0.34, "lengths_Å": {"H98–C103": 3.03, "In101–O97": 2.46, "O97–H98": 0.97, "In101–C103": 2.16}, "angles_deg": {"O97–H98–C103": 102, "In101–C103–H98": 58, "H98–O97–In101": 89, "C103–In101–O97": 93}, "bonded_neighbours_Å": {"O97": "H98 0.97, Si74 1.64, In101 2.46", "H98": "O97 0.97", "In101": "C110 2.15, C103 2.16, O96 2.16, O97 2.46", "C103": "H108 1.09, H107 1.10, C102 1.53, In101 2.16"}, "bader_charges_e": {"O97": -1.47, "H98": 0.69, "In101": 1.36, "C103": -0.21}, "gap_eV": {"r²SCAN+rVV10": 4.35, "HSE06-D3(BJ)": 5.09}, "dipole_e_Å": -0.25, "other_bonds_since_the_reactants": "O94–In101 parted"}, {"state": "intermediate 1", "is": "a minimum", "energy_eV": 0.32, "lengths_Å": {"H98–C103": 2.93, "In101–O97": 2.38, "O97–H98": 0.97, "In101–C103": 2.17}, "other_bonds_since_the_reactants": "O94–In101 parted"}, {"state": "saddle 2", "is": "a saddle", "energy_eV": 1.27, "lengths_Å": {"H98–C103": 1.46, "In101–O97": 2.21, "O97–H98": 1.19, "In101–C103": 2.38}, "angles_deg": {"O97–H98–C103": 167, "In101–C103–H98": 58, "H98–O97–In101": 65, "C103–In101–O97": 70}, "imaginary_wavenumber_per_cm": 1194, "bonded_neighbours_Å": {"O97": "H98 1.19, Si74 1.60, In101 2.21", "H98": "O97 1.19, In101 2.03", "In101": "H98 2.03, O96 2.05, O97 2.21, C110 2.14, C103 2.38", "C103": "H108 1.09, H107 1.10, C102 1.54, In101 2.38"}, "bader_charges_e": {"O97": -1.47, "H98": 0.5, "In101": 1.49, "C103": -0.42}, "gap_eV": {"r²SCAN+rVV10": 4.83, "HSE06-D3(BJ)": 5.61}, "dipole_e_Å": 0.04, "other_bonds_since_the_reactants": "O94–In101 parted"}, {"state": "the path's end", "is": "a minimum", "energy_eV": -0.23, "lengths_Å": {"H98–C103": 1.1, "In101–O97": 2.0, "O97–H98": 2.79, "In101–C103": 3.09}, "bonded_neighbours_Å": {"O97": "Si74 1.58, In101 2.00", "H98": "C103 1.10", "In101": "O97 2.00, O96 2.03, C110 2.14", "C103": "H108 1.09, H107 1.10, H98 1.10, C102 1.52"}, "bader_charges_e": {"O97": -1.47, "H98": -0.07, "In101": 1.56, "C103": 0.05}, "gap_eV": {"r²SCAN+rVV10": 5.4, "HSE06-D3(BJ)": 6.3}, "dipole_e_Å": 0.1, "other_bonds_since_the_reactants": "O94–In101 parted"}, {"state": "the surface after the step", "is": "a minimum", "lengths_Å": {"In101–O97": 2.0}, "stiff_vibrations_per_cm": [1437, 3053, 3113, 3535], "bonded_neighbours_Å": {"O97": "Si74 1.58, In101 2.00", "In101": "O97 2.00, O96 2.02, C110 2.14"}, "bader_charges_e": {"O97": -1.46, "In101": 1.55}, "gap_eV": {"r²SCAN+rVV10": 5.26, "HSE06-D3(BJ)": 6.14}, "band_edges_from_the_vacuum_eV": {"r²SCAN+rVV10": {"highest_filled": -7.36, "lowest_empty": -2.1}, "HSE06-D3(BJ)": {"highest_filled": -7.99, "lowest_empty": -1.85}}, "dipole_e_Å": -0.13, "other_bonds_since_the_reactants": "O94–In101 parted"}, {"state": "the leaving gas", "is": "a molecule of C₂H₆", "lengths_Å": {"H98–C103": 1.09}, "bonded_neighbours_Å": {"H98": "C103 1.09", "C103": "H98 1.09, H107 1.09, H108 1.09, C102 1.52"}, "bader_charges_e": {"H98": -0.01, "C103": 0.11}, "homo_lumo_gap_eV": {"r²SCAN+rVV10": 8.33, "HSE06-D3(BJ)": 8.75}}]}, "structures": {"about": "Positions in Å of the reacting groups and the atoms that hold them, with the vacuum along +z. The slab is periodic in its plane, so two bonded atoms may be printed a cell apart. The minima and saddles are r²SCAN+rVV10's.", "the path's start": "Si74 7.45 1.87 14.86; O94 7.13 7.57 15.31; O96 8.16 5.33 15.79; O97 7.53 2.86 16.11; H98 7.80 3.80 15.91; In101 6.55 6.12 17.13; C102 9.06 7.47 18.30; C103 7.68 7.00 18.74; H104 9.68 6.65 17.94; H105 9.01 8.22 17.50; H106 9.60 7.93 19.14; H107 7.08 7.82 19.14; H108 7.74 6.24 19.53; C110 4.77 5.25 16.29", "saddle 1": "Si74 7.45 1.80 14.86; O94 7.10 7.39 15.35; O96 8.33 5.14 15.63; O97 7.36 2.65 16.26; H98 8.23 2.88 16.60; In101 6.57 4.91 16.86; C102 8.77 3.93 18.82; C103 7.57 4.88 18.78; H104 8.46 2.89 18.76; H105 9.48 4.13 18.00; H106 9.34 4.04 19.75; H107 7.90 5.92 18.93; H108 6.86 4.65 19.57; C110 4.71 5.13 15.79", "saddle 2": "Si74 7.38 1.82 14.88; O94 7.14 7.45 15.35; O96 8.42 5.21 15.64; O97 7.14 2.66 16.23; H98 7.73 2.92 17.22; In101 6.90 4.74 16.93; C102 9.64 2.83 18.16; C103 8.28 3.52 18.43; H104 9.50 1.81 17.81; H105 10.20 3.38 17.40; H106 10.26 2.80 19.06; H107 8.50 4.51 18.86; H108 7.72 3.00 19.21; C110 4.94 5.59 17.13", "the path's end": "Si74 7.39 1.81 14.91; O94 7.14 7.45 15.34; O96 8.40 5.20 15.61; O97 7.24 2.63 16.25; H98 7.83 3.60 18.80; In101 6.73 4.54 16.54; C102 9.87 3.20 18.18; C103 8.81 4.10 18.79; H104 9.98 2.28 18.76; H105 9.58 2.92 17.16; H106 10.84 3.71 18.14; H107 8.73 5.05 18.24; H108 9.03 4.37 19.82; C110 4.93 5.43 17.28"}, "run_times": ["search for the lowest product with the learned potential PET-MAD and D3(BJ), 2 runs (115 to 123 atoms): 690 to 805 s each on 16 vCPUs (AMD EPYC).", "first guesses at the step's saddles with the learned potential PET-MAD and D3(BJ), 2 runs (115 to 123 atoms): 579 to 965 s each on 16 vCPUs (AMD EPYC).", "relaxations with a learned potential, and not DFT, 2 runs (107 to 115 atoms): 12 to 86 s each on one shared H100.", "checks of the proposed structures with the learned potential PET-MAD and D3(BJ), 3 runs (115 to 123 atoms): 88 to 227 s each on 8 vCPUs (AMD EPYC).", "search for the step's paths with the learned potential PET-MAD and D3(BJ) (115 atoms): 4,001 s on 16 vCPUs (AMD EPYC).", "searches for saddles and their ends with a learned potential, and not DFT, 3 runs (115 atoms): 23 to 200 s each on one shared H100.", "single points of a molecule or a capped cluster in HSE06-D3(BJ), ωB97M-V, r²SCAN+rVV10, in a triple-zeta basis, in PySCF, 6 runs (8 to 24 atoms): 24 to 387 s each on 8 vCPUs (AMD EPYC).", "CCSD(T) of a molecule or a capped cluster in a triple-zeta basis, with MP2 in a quadruple-zeta one, in PySCF, 5 runs (16 to 24 atoms): 242 to 2,081 s each on 16 vCPUs (AMD EPYC, Intel Xeon).", "CCSD(T) of a molecule or a capped cluster in a triple-zeta basis, with MP2 in a quadruple-zeta one, in PySCF (8 atoms): 21 s on 8 vCPUs (AMD EPYC)."]}